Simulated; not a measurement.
{"formula": "Sc3ZrO", "space_group": "P4/mmm", "property": "phonon-limited electrical resistivity", "method": {"name": "An attempt at harmonic phonons and their coupling to each spin's electrons by linear response in PBEsol, without spin–orbit coupling", "program": "dft", "known_error": "It leaves out magnons and disorder of the spins, and in our tests it gave 0.24 to 0.79 times the measured resistivities of seven magnets that are ordered at 300 K, and Fe's current a polarisation of 21%, against 77% measured in a film (arXiv:2412.20531)."}, "notes": ["It's in PBEsol since we don't run r²SCAN's linear response on magnets.", "The remaining notes are on the crystal's structure and ground state.", "r²SCAN can give a metal moments that are too large, or that the real one lacks, and can choose the wrong order."], "caution": "The crystal's structure or ground state is in some doubt; see the notes after the results.", "structure": {"cell": {"a": 4.634, "c": 4.398}, "sites": [["Sc", "1a", 0, 0, 0], ["Sc", "2e", 0, 0.5, 0.5], ["Zr", "1c", 0.5, 0.5, 0], ["O", "1b", 0, 0, 0.5]], "relaxed_in": "r²SCAN", "starting_structure": "a calculated one from the Alexandria database"}, "values": {"resistivity_300K_microohm_cm": null}, "ground_state": {"method": "r²SCAN", "program": "dft", "energy_above_hull_meV_per_atom": 110, "magnetic_order": "antiferromagnetic"}, "notes_on_the_results": {"notes": ["No value is given. PBEsol loses its moments, so the response would be of another state than the ground state's. Either state may be the real one.", "The remaining notes are on the crystal's structure and ground state.", "The crystal's relaxation began in space group Pm-3m with 5 atoms in the primitive cell, and didn't keep that symmetry.", "Another structure of this formula, one from Alexandria in space group Cm, lies 74 meV per atom below the crystal.", "Against the structure on which the magnetic orders were first compared, the lowest one's relaxation strains the crystal by up to 3.4%."]}, "run_times": {"this_property": ["PBEsol single point, 3 runs (10 atoms): from 13 s (75 k-points, spin-polarised) to 48 s (486 k-points, spin-polarised) on 4 vCPUs (Intel Xeon), summing to 79 s.", "PBEsol relaxation (10 atoms, 192 k-points, 5 steps): 27 s on 4 vCPUs (Intel Xeon).", "Together these used 7.1 vCPU-minutes."]}}